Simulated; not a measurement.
{"formula": "KAmS2", "space_group": "R-3m", "property": "Bader charges", "method": {"name": "r²SCAN+rVV10, with Bader's analysis of the density", "program": "our DFT code", "known_error": "In our tests on over 100 crystals, our DFT code's and VASP's mean charges of an element differed by 0.01 e in the median, and by about 0.3 e at most, in perchlorates, where our DFT code's match a calculation with all the electrons."}, "notes": ["A Bader charge is not an oxidation state: in a salt it's usually smaller, and in an alloy it also counts how the atoms share the space.", "Our own script averages the atoms' charges, and gives any maximum of the density on a bond between two like atoms of a non-metal or metalloid to those atoms.", "Electrons between the atoms, as in an electride, count as an atom's unless the density has a maximum there.", "The values leave out spin–orbit coupling.", "The remaining notes are on the crystal's structure and ground state.", "Nearly all the compounds of Am from which the hull is built are copies of like elements' compounds, so a missing competing phase is likelier than usual.", "A partly filled 5f shell has several states in r²SCAN, and a calculation can end in one that is up to 0.1 eV per atom above the lowest, with another gap and another ranking of the magnetic orders. In our tests against measurement, r²SCAN bound trivalent americium too weakly, by about 0.8 eV for each Am atom, and tetravalent by 0.4. So it can make americium divalent where it really isn't.", "The ground state's moments on americium are the spins alone, without the orbital moments that spin–orbit coupling brings. In trivalent americium, the usual kind, the orbital moment cancels the spin, so americium may really have no moment.", "r²SCAN puts the filled 5f levels of americium too high and the empty ones too low, which can close a gap, and then makes its magnetic order unreliable.", "r²SCAN+rVV10 can give a metal moments that are too large, or that the real one lacks, and can choose the wrong order."], "caution": "The crystal's structure or ground state is in some doubt; see the notes after the results.", "values": {"mean_charges_e": {"K": 0.8, "Am": 1.75, "S": -1.27}, "mean_basin_volumes_Å3": {"K": 21.0, "Am": 20.4, "S": 32.6}}, "structure": {"cell": {"a": 4.146, "c": 21.493}, "sites": [["K", "3a", 0, 0, 0], ["Am", "3b", 0, 0, 0.5], ["S", "6c", 0, 0, 0.2347]], "relaxed_in": "r²SCAN+rVV10", "starting_structure": "a guess, made by putting other elements into another crystal's structure, with its cell estimated from like compounds, by learned potentials and a fit to DFT's volumes"}, "ground_state": {"method": "r²SCAN+rVV10", "program": "our DFT code", "energy_above_hull_meV_per_atom": 0, "magnetic_order": "ferromagnetic", "kind_of_order_is_decided_in_this_method": false}, "notes_on_the_results": {"notes": ["The remaining notes are on the crystal's structure and ground state.", "The magnetic order is undecided, since the lowest states are too close to rank with confidence."]}, "run_times": {"this_property": ["Our DFT code, r²SCAN+rVV10 single point with Bader charges (4 atoms, 2,048 k-points, spin-polarised): 20 s on 16 vCPUs (AMD EPYC)."]}}